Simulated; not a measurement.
{"step": "SiI2N(C(CH3)(NCH3))(CH3)* → Me-amd* + SiI2*", "abbreviations": {"Me-amd": "N,N'-dimethylacetamidinate, C4H9N2"}, "face": "NiSi(010)", "about": "Part of a network of reactions for the thermal atomic layer deposition of NiSi on itself. The slab was cut from the crystal at rev-vdW-DF2's lattice (a = 5.156, b = 3.364, c = 5.600 Å), and is 6.7 Å thick, with its lowest 40% of atoms held and Ni and Si outermost. In rev-vdW-DF2 its surface energy is 16% above that of the lowest face that was tried, (111), at chemical potentials midway between those of the film's equilibria with its two neighbouring solids. In rev-vdW-DF2's tests of this slab with Cl, CO and an adatom, a finer k-mesh than the energies' moved an energy of adsorption by up to 0.01 eV (0.9%), a wider cell (where the site was the same) by 0.05 eV (3.9%), and more held layers by 0.03 eV (2.3%), where the percentages are of those energies' mean size. Large adsorbates in the wide cell also shift the top atoms sideways, by up to 0.5 Å, which those tests don't cover. ", "method": "Plane-wave PAW DFT in our DFT code. rev-vdW-DF2 made the structures and vibrations, from starts that learned potentials proposed, and r²SCAN+rVV10, optB88-vdW and RPBE are single points on those structures. optB88-vdW is close kin to rev-vdW-DF2, so their agreement shows little, and RPBE has no dispersion, so it binds large fragments too weakly. A star marks what is adsorbed. Each fragment is alone in its cell on a clean face, where a film that grows is crowded and rough. Energies are electronic, with no zero-point energy unless they say so. The slab is Ni40Si40, with its lowest 32 atoms held, in a cell of 1.16 nm² by 25 Å, with a dipole correction. Its k-mesh is 2×2 shifted for structures and 3×3 shifted for energies, which are extrapolated from a Gaussian smearing of 0.2 eV. Each energy had a search for lower electronic states. rev-vdW-DF2's also tested for a magnet, and the other methods have spin only where it found one. Wavenumbers are with the slab held still, so by the reduced mass the stretch of a bond to one of its atoms is too low, by up to about half where that atom is much the lighter. Reactants and products are each at their lowest found, and apart, from runs that aren't among those timed here. Atoms count as bonded within 1.22 times the sum of their covalent radii plus 0.1 Å, and hollows of different stacking aren't told apart.", "search": "The learned potential PET-MAD began 18 scans and 40 guesses with the bonds half made, and refined the lowest, which it also tried at 24 other places. Another learned potential climbed from 32 copies of the lowest tops. DFT tried 1 of the lowest paths, and a lower one may exist. Moves between sites and conformers are taken to be faster than the step. One calculator jumped between all these structures, which is the likely cause of any warning on its trajectory's energy.", "known_errors": ["Against 15 barriers of small molecules on Ru, Rh, Ir and NiAl, derived from measurements (three are those of functionals that match molecular beams, one of them RPBE), the mean absolute error was 0.41 eV (46% of the mean size) in rev-vdW-DF2, 0.50 (55%) in r²SCAN+rVV10, 0.35 (39%) in optB88-vdW and 0.16 (18%) in RPBE. On average rev-vdW-DF2 put the 7 from the gas 0.56 eV (77%) too low, the 5 splittings on the surface 0.29 eV (31%) too low and the 3 recombinations 0.28 eV (22%) too high. In rev-vdW-DF2, 29 differences between them of over 0.2 eV (0.87 on average) were 58% off, and 86% had the right sign. So rev-vdW-DF2 missed our pass mark (0.2 eV and 25%, with differences under 50% off and 85% right in sign). RPBE met it. Trends between faces are barely tested. No measured case had a halogen, a precursor or a large ligand, or was on Mo or a silicide.", "A random 162 steps were searched again on PET-MAD alone, about three times as hard and from another seed. In rev-vdW-DF2 its top was over 0.1 eV lower (about 14% of a typical barrier) in 24, and that much higher in 11. Only 10 of the lower ones were converged saddles that lead to the products, and those were at most 0.5 eV lower.", "As a test of the program alone, VASP made r²SCAN+rVV10 single points on the same structures for 1099 steps of smaller fragments without spin. Its barriers differed from our DFT code's by a mean 0.004 eV (0.6% of their mean size), and by at most 0.03."], "outcome": "The top is a saddle that was converged on DFT's forces, with a negative curvature along its mode. DFT relaxations from its two sides gave the structures before and after it. Those could stop at 0.05 eV/Å, so either may be a shelf and no true minimum.", "top_above_the_reactants_eV": {"rev-vdW-DF2": 1.03, "r²SCAN+rVV10": 1.23, "optB88-vdW": 1.0, "RPBE": 0.98, "range": "0.25 eV, 24% of their mean size (0.23 eV without RPBE)"}, "reaction_energy_eV": {"rev-vdW-DF2": -0.83, "r²SCAN+rVV10": -0.97, "optB88-vdW": -0.79, "RPBE": -1.18, "range": "0.39 eV, 41% of their mean size (0.18 eV without RPBE)", "signs": "agree"}, "rates": {"about": "By transition-state theory, at kT/h over the highest in free energy of the top and the two sides, with no tunnelling, diffusion or count of equivalent paths. Where two fragments meet, a constant is per site, and is to be multiplied by both coverages. The adsorbate's atoms vibrate harmonically on a rigid slab, with imaginary modes and those under 50 cm⁻¹ raised to that, which understates the entropy of what is loosely bound.", "°C": [200, 300, 400], "forward": {"rev-vdW-DF2_zero_point_change_to_the_top_eV": -0.06, "rev-vdW-DF2_prefactor_over_the_top_at_300_°C_per_s": "2.1e+13", "log10_rate_constant_per_s": {"rev-vdW-DF2": [3.0, 4.8, 6.1], "r²SCAN+rVV10": [0.8, 3.0, 4.6], "optB88-vdW": [3.3, 5.1, 6.3], "RPBE": [3.5, 5.3, 6.5], "range": [2.7, 2.3, 1.9], "range_without_RPBE": [2.5, 2.1, 1.7]}}, "backward": {"rev-vdW-DF2_zero_point_change_to_the_top_eV": -0.09, "rev-vdW-DF2_prefactor_over_the_top_at_300_°C_per_s": "2.4e+12", "log10_rate_constant_per_s": {"rev-vdW-DF2": [-6.5, -3.2, -0.8], "r²SCAN+rVV10": [-10.1, -6.2, -3.4], "optB88-vdW": [-5.8, -2.6, -0.3], "RPBE": [-9.7, -5.8, -3.0], "range": [4.3, 3.6, 3.1], "range_without_RPBE": [4.3, 3.6, 3.1]}}}, "in_rev-vdW-DF2": {"apart": {"SiI2N(C(CH3)(NCH3))(CH3)*": "N to 1 Si; C to 1 Si; N to 1 Ni; Si to 2 Ni; I to 1 Si", "Me-amd*": "N to 1 Si (×2)", "SiI2*": "I to 1 Ni (×2); Si to 2 Si"}, "along_the_path": {"before": {"eV_against_the_top_on_the_structures_mesh": -0.54, "parting_N11–Si16_Å": 1.9, "bonded": "N to 1 Si (×2); C to 1 Ni; Si to 1 Ni and 1 Si; I to 1 Ni"}, "top": {"eV_against_the_top_on_the_structures_mesh": 0.0, "parting_N11–Si16_Å": 2.83, "bonded": "N to 1 Si (×2); C to 1 Ni and 1 Si; Si to 1 Ni and 1 Si; I to 1 Ni"}, "after": {"eV_against_the_top_on_the_structures_mesh": -0.32, "parting_N11–Si16_Å": 3.81, "bonded": "N to 1 Si (×2); C to 1 Ni and 1 Si; Si to 1 Ni and 1 Si; I to 1 Ni"}}, "at_the_top": {"bonds_to_the_slab_Å": {"N5–Si(s)": [1.75], "C6–Ni(s)": [2.12], "C6–Si(s)": [2.4], "N11–Si(s)": [1.78], "Si16–Ni(s)": [2.16], "Si16–Si(s)": [2.84], "I17–Ni(s)": [2.83]}, "own_bonds_Å": {"C1–N5": 1.47, "N5–C6": 1.44, "C6–C7": 1.52, "C6–N11": 1.5, "N11–C12": 1.46, "Si16–I17": 2.57, "Si16–I18": 2.54}, "bader_charge_e": -1.46, "bader_charges_e": {"C1": 0.32, "N5": -1.4, "C6": 0.43, "C7": 0.02, "N11": -1.36, "C12": 0.32, "Si16": 0.88, "I17": -0.36, "I18": -0.4}, "work_function_eV": {"clean": 5.01, "with_it": 4.53}, "d_band_centre_of_the_bonded_atoms_when_clean_eV": -1.77, "largest_move_of_a_slab_atom_Å": 0.15, "wavenumbers_cm-1": "122i 19 23 40 51 57 83 99 119 147 165 177 203 230 250 274 290 304 312 360 374 384 486 572 636 741 841 991 1022 1050 1072 1076 1089 1117 1133 1195 1346 1378 1396 1406 1413 1414 1429 1433 1444 2852 2893 2898 2949 2950 2968 2995 3008 3034", "structure_Å": "C1 0.00 0.00 2.67; H2 -0.66 0.84 2.95; H3 0.15 -0.64 3.56; H4 0.98 0.43 2.39; N5 -0.53 -0.75 1.53; C6 -1.72 -1.55 1.70; C7 -2.58 -1.12 2.88; H8 -2.78 -0.04 2.84; H9 -3.54 -1.64 2.87; H10 -2.08 -1.36 3.84; N11 -1.38 -3.02 1.76; C12 -0.24 -3.40 2.59; H13 0.72 -2.98 2.22; H14 -0.16 -4.49 2.61; H15 -0.40 -3.05 3.62; Si16 -3.83 -4.41 1.96; I17 -2.56 -6.47 2.82; I18 -5.47 -3.83 3.81; Si(s) 0.37 -0.65 0.03; Si(s) -1.67 -3.27 0.03; Ni(s) -3.05 -1.48 0.04; Si(s) -5.32 -5.86 0.03; Ni(s) -3.81 -4.11 -0.18; Ni(s) -3.09 -6.70 0.05"}}, "run_times": ["a search for a fragment's poses with the learned potential PET-MAD (98 atoms): 1,334 s on 16 vCPUs (Intel Xeon).", "a search for a step's saddles with the learned potential PET-MAD (98 atoms): 2,260 s on 16 vCPUs (AMD EPYC).", "rev-vdW-DF2 search for a saddle and its ends in our DFT code, with the learned potential PET-MAD choosing the steps, 2 runs (98 atoms): 320 to 823 s each on 16 vCPUs (AMD EPYC).", "rev-vdW-DF2 relaxation of a slab in our DFT code (80 atoms): 40 s on 16 vCPUs (Intel Xeon).", "rev-vdW-DF2 single point on a slab in our DFT code, with a search for lower electronic states, 3 runs (80 to 98 atoms): 38 to 545 s each on 16 vCPUs (Intel Xeon).", "r²SCAN+rVV10 single point on a slab in our DFT code, with a search for lower electronic states, 2 runs (80 to 98 atoms): 477 to 781 s each on 16 vCPUs (Intel Xeon).", "optB88-vdW single point on a slab in our DFT code, with a search for lower electronic states, 2 runs (80 to 98 atoms): 35 to 84 s each on 16 vCPUs (AMD EPYC, Intel Xeon).", "RPBE single point on a slab in our DFT code, with a search for lower electronic states, 2 runs (80 to 98 atoms): 28 to 50 s each on 16 vCPUs (AMD EPYC).", "searches for saddles and their ends with a learned potential, and not DFT (98 atoms): 29 s on one shared H100.", "rev-vdW-DF2 force constants of an adsorbate by finite differences in our DFT code, 3 runs (98 atoms): 655 to 1,299 s each on 16 vCPUs (AMD EPYC)."]}